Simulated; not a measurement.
{"material": "amorphous B₀.₇Hf₀.₃O₁N₀.₄₃ on GaN", "family": "amorphous insulators on GaN and silicon carbide", "design": {"channel": "GaN", "host": "B", "guest": "Hf", "share": 0.3, "nitrogen": 0.3}, "what": "one cell of amorphous B₀.₇Hf₀.₃O₁N₀.₄₃", "formula": "Hf15B35N21O51", "method": "Quenched from the melt with the learned potential PET-MAD, which also gave the vibrations, and relaxed with its cell in r²SCAN (our DFT code). The gap with vibrations is from one snapshot, so its difference from the gap at rest is noisy. A gap is at Γ. It passes over one filled level for every 20 anions, and up to as many empty ones that are spread over fewer than ten atoms. The optical permittivity is from r²SCAN in VASP.", "check_against_measurements": {"summary": "Barriers for holes were compared with 18 photoemission values from three groups, mostly of simple oxides on GaN. A change of insulator within one group's values was 0.63 eV off, against 1.03 eV for predicting no change, but among the metal oxides alone it was hardly better than predicting no change. Barriers for electrons failed the same check (1.6 eV off, no better than no change), and oxynitrides, the interface's own dipole and the other properties are unchecked.", "properties": {"barrier for holes": {"bar": "missed, with an error in a change of 0.63 eV, where 0.5 was allowed and predicting no change gives 1.03", "least_change_taken_as_resolved": "0.65 eV"}}, "failed": {"barrier for electrons": "an error in a change of 1.63 eV, against a bar of 0.50 and 1.60 for predicting no change"}}, "known_limit": "Against 12 measured cases on GaN and SiC, ten of this method's conduction edges were within about 0.8 eV, as often high as low. MgO's was about 3 eV too low, and that of an oxide of Al and Ti 1.5 eV too high. So a change in the barrier for electrons between insulators was no better than predicting none.", "caveats": ["By our own rule, a cell is partly crystallised if its cations' strongest Bragg peak is over half a perfect crystal's. Glassy ones have 0.15 to 0.4 of it, and some lie between.", "The hybrid's gaps of these glasses can miss those of real films by about 2 eV either way. Silica's is 9.9 eV against a measured 8.9 (Afanas'ev and Stesmans, 2000), and MgO's barriers on GaN are 2.3 eV for holes and 0.1 for electrons, against a measured 1.2 and 2.8 (Supardan and colleagues, 2019)."], "quench_ps": 13.8, "partly_crystallised": false, "density_g_cm3": 4.226, "optical_permittivity_zz": 3.055, "gap_ev": {"r2scan": 4.135, "hse06": 4.719, "dielectric_dependent_pbe0": 6.154, "dielectric_dependent_pbe0_with_vibrations": 6.525}, "cations": {"B": {"anions_around": 2.943, "median_bond_angstrom": 1.395}, "Hf": {"anions_around": 5.6, "median_bond_angstrom": 2.11}}, "largest_force_left_ev_angstrom": 0.036, "structure_from_learned_potential": {"lattice_angstrom": [[11.818, 0.0, 0.0], [0.0, 11.818, 0.0], [0.0, 0.0, 11.818]], "sites_fractional": [["B", 0.1693, 0.7537, 0.6477], ["B", 0.5575, 0.6624, 0.2619], ["O", 0.2015, 0.1837, 0.6832], ["B", 0.2996, 0.2511, 0.3851], ["N", 0.1936, 0.4491, 0.8607], ["N", 0.3283, 0.2353, 0.2694], ["N", 0.7726, 0.0901, 0.2742], ["B", 0.4164, 0.9829, 0.4978], ["Hf", 0.7971, 0.5556, 0.6565], ["N", 0.0554, 0.0574, 0.6617], ["B", 0.3233, 0.8982, 0.3117], ["N", 0.9944, 0.1334, 0.2607], ["B", 0.3801, 0.1677, 0.1837], ["N", 0.6451, 0.0764, 0.0372], ["N", 0.2487, 0.18, 0.4659], ["N", 0.9019, 0.199, 0.0834], ["B", 0.9083, 0.8344, 0.9936], ["Hf", 0.94, 0.4426, 0.3728], ["N", 0.5695, 0.3204, 0.7598], ["Hf", 0.6601, 0.0921, 0.412], ["O", 0.6317, 0.5942, 0.2107], ["O", 0.6856, 0.6019, 0.5468], ["O", 0.8567, 0.4857, 0.2388], ["O", 0.7394, 0.0894, 0.5554], ["Hf", 0.2086, 0.0389, 0.5589], ["Hf", 0.3908, 0.5188, 0.3736], ["O", 0.0375, 0.2332, 0.7866], ["O", 0.3527, 0.5365, 0.9779], ["B", 0.8851, 0.3047, 0.0226], ["O", 0.9659, 0.3668, 0.9732], ["O", 0.7729, 0.3403, 0.0339], ["B", 0.6846, 0.5901, 0.8828], ["B", 0.8464, 0.8575, 0.199], ["O", 0.3291, 0.9453, 0.421], ["O", 0.0545, 0.359, 0.5535], ["B", 0.0062, 0.1819, 0.1407], ["O", 0.5728, 0.7654, 0.5604], ["N", 0.3745, 0.9875, 0.6129], ["B", 0.5386, 0.0669, 0.1018], ["B", 0.5721, 0.7921, 0.8572], ["O", 0.587, 0.7521, 0.3295], ["O", 0.6538, 0.3332, 0.2106], ["O", 0.0223, 0.7874, 0.4305], ["B", 0.6855, 0.81, 0.3431], ["O", 0.9505, 0.9073, 0.571], ["B", 0.9125, 0.7237, 0.8149], ["O", 0.2542, 0.3709, 0.0324], ["B", 0.972, 0.4187, 0.6035], ["O", 0.765, 0.8065, 0.2627], ["O", 0.2942, 0.3691, 0.4183], ["N", 0.641, 0.8765, 0.9205], ["N", 0.9247, 0.9405, 0.2386], ["Hf", 0.1466, 0.7894, 0.9171], ["B", 0.2198, 0.0342, 0.8938], ["O", 0.2746, 0.5055, 0.223], ["B", 0.4375, 0.8763, 0.1285], ["O", 0.2223, 0.8541, 0.2794], ["O", 0.0868, 0.9775, 0.4364], ["O", 0.2203, 0.4961, 0.6192], ["B", 0.0878, 0.1582, 0.7177], ["B", 0.2, 0.1268, 0.0682], ["B", 0.7586, 0.006, 0.6319], ["O", 0.8511, 0.0151, 0.7016], ["B", 0.2029, 0.5831, 0.5425], ["N", 0.1129, 0.6664, 0.5785], ["B", 0.7298, 0.7966, 0.8904], ["B", 0.5803, 0.6513, 0.5296], ["O", 0.4923, 0.5916, 0.49], ["O", 0.0652, 0.335, 0.3011], ["O", 0.5168, 0.0156, 0.4541], ["O", 0.0084, 0.5891, 0.4195], ["N", 0.6979, 0.4999, 0.7919], ["O", 0.2584, 0.5972, 0.4479], ["O", 0.8686, 0.6904, 0.7137], ["N", 0.114, 0.2254, 0.1035], ["O", 0.8979, 0.2751, 0.3819], ["N", 0.502, 0.9579, 0.067], ["O", 0.0177, 0.8659, 0.9906], ["O", 0.4129, 0.907, 0.2403], ["O", 0.1911, 0.8599, 0.6131], ["Hf", 0.3385, 0.8652, 0.7298], ["B", 0.2725, 0.4569, 0.953], ["N", 0.1899, 0.1316, 0.9367], ["Hf", 0.1247, 0.5612, 0.755], ["Hf", 0.0959, 0.9644, 0.2566], ["Hf", 0.7262, 0.4802, 0.1366], ["O", 0.0193, 0.6823, 0.8445], ["O", 0.5097, 0.4099, 0.327], ["Hf", 0.7326, 0.1876, 0.1335], ["Hf", 0.2139, 0.3447, 0.1978], ["O", 0.844, 0.8238, 0.0889], ["O", 0.4969, 0.1413, 0.182], ["O", 0.3216, 0.144, 0.0896], ["O", 0.8715, 0.4421, 0.5421], ["O", 0.6994, 0.8746, 0.4408], ["O", 0.4122, 0.7749, 0.083], ["O", 0.4427, 0.6374, 0.2563], ["O", 0.6073, 0.2454, 0.3867], ["O", 0.1642, 0.0245, 0.1226], ["B", 0.6508, 0.8496, 0.5476], ["B", 0.045, 0.6829, 0.474], ["O", 0.6879, 0.9118, 0.6371], ["N", 0.6601, 0.7037, 0.8453], ["Hf", 0.2231, 0.316, 0.576], ["N", 0.8513, 0.7952, 0.8916], ["B", 0.4742, 0.3218, 0.7014], ["O", 0.3848, 0.3246, 0.646], ["B", 0.9537, 0.9977, 0.6487], ["B", 0.888, 0.0543, 0.2627], ["B", 0.9863, 0.2415, 0.3208], ["B", 0.6049, 0.9624, 0.9969], ["N", 0.2464, 0.9295, 0.8613], ["N", 0.2192, 0.7181, 0.7559], ["O", 0.1908, 0.6988, 0.044], ["O", 0.7069, 0.5614, 0.9898], ["O", 0.9751, 0.4795, 0.7023], ["B", 0.0215, 0.8915, 0.4829], ["Hf", 0.113, 0.2959, 0.9269], ["O", 0.4718, 0.8027, 0.8079], ["B", 0.6337, 0.4083, 0.7806], ["B", 0.5869, 0.3295, 0.3114], ["Hf", 0.3276, 0.6336, 0.1108]]}, "structure_after_r2scan": {"lattice_angstrom": [[11.72, 0.115, -0.043], [0.115, 11.738, 0.034], [-0.043, 0.034, 11.901]], "sites_fractional": [["B", 0.1676, 0.7547, 0.6457], ["B", 0.5581, 0.653, 0.2556], ["O", 0.1985, 0.1791, 0.689], ["B", 0.3109, 0.2555, 0.403], ["N", 0.195, 0.4423, 0.8482], ["N", 0.3383, 0.2389, 0.2894], ["N", 0.7708, 0.0902, 0.2679], ["B", 0.4166, 0.9786, 0.4955], ["Hf", 0.7969, 0.5577, 0.6584], ["N", 0.0527, 0.0548, 0.6606], ["B", 0.327, 0.8914, 0.3098], ["N", 0.9925, 0.1347, 0.2551], ["B", 0.3823, 0.1798, 0.1977], ["N", 0.6324, 0.0719, 0.037], ["N", 0.2483, 0.1855, 0.4761], ["N", 0.8921, 0.1963, 0.0784], ["B", 0.9079, 0.8459, 0.9888], ["Hf", 0.9447, 0.4411, 0.3753], ["N", 0.5756, 0.3186, 0.7878], ["Hf", 0.6587, 0.088, 0.4046], ["O", 0.6205, 0.5936, 0.1814], ["O", 0.6782, 0.6061, 0.555], ["O", 0.8544, 0.4813, 0.2421], ["O", 0.7411, 0.0883, 0.5455], ["Hf", 0.2061, 0.0399, 0.5595], ["Hf", 0.3929, 0.5183, 0.3804], ["O", 0.0303, 0.2271, 0.7887], ["O", 0.3553, 0.5265, 0.9726], ["B", 0.8732, 0.3005, 0.0139], ["O", 0.9527, 0.3636, 0.9644], ["O", 0.7583, 0.336, 0.0252], ["B", 0.7035, 0.5899, 0.8857], ["B", 0.8411, 0.8685, 0.1917], ["O", 0.331, 0.9417, 0.4169], ["O", 0.06, 0.3644, 0.5538], ["B", 0.9981, 0.1832, 0.136], ["O", 0.5641, 0.7731, 0.554], ["N", 0.3754, 0.9826, 0.6095], ["B", 0.5275, 0.0601, 0.1013], ["B", 0.5715, 0.7864, 0.8564], ["O", 0.6041, 0.7246, 0.3351], ["O", 0.652, 0.3334, 0.2081], ["O", 0.0232, 0.791, 0.4255], ["B", 0.6876, 0.8031, 0.3384], ["O", 0.9472, 0.9112, 0.5631], ["B", 0.9126, 0.7295, 0.8142], ["O", 0.2209, 0.3936, 0.0337], ["B", 0.9737, 0.4219, 0.6019], ["O", 0.7544, 0.8181, 0.2485], ["O", 0.322, 0.3677, 0.447], ["N", 0.6336, 0.8782, 0.9149], ["N", 0.9271, 0.9402, 0.237], ["Hf", 0.1495, 0.788, 0.9177], ["B", 0.2279, 0.0338, 0.8994], ["O", 0.2849, 0.4922, 0.226], ["B", 0.4346, 0.8671, 0.125], ["O", 0.2243, 0.8494, 0.2776], ["O", 0.0862, 0.9819, 0.4327], ["O", 0.2271, 0.5003, 0.6206], ["B", 0.0833, 0.1543, 0.719], ["B", 0.1995, 0.1368, 0.0724], ["B", 0.757, 0.0054, 0.6244], ["O", 0.8476, 0.0144, 0.6975], ["B", 0.2019, 0.5826, 0.54], ["N", 0.1122, 0.6681, 0.5755], ["B", 0.7297, 0.8014, 0.8904], ["B", 0.5721, 0.6565, 0.5326], ["O", 0.481, 0.5965, 0.5013], ["O", 0.0706, 0.3329, 0.2994], ["O", 0.5177, 0.0121, 0.4538], ["O", 0.0056, 0.5919, 0.4176], ["N", 0.7086, 0.4972, 0.7976], ["O", 0.2479, 0.5914, 0.4405], ["O", 0.8667, 0.6928, 0.7154], ["N", 0.1035, 0.2267, 0.0977], ["O", 0.9068, 0.2722, 0.388], ["N", 0.4863, 0.9546, 0.0595], ["O", 0.0209, 0.8686, 0.9913], ["O", 0.4178, 0.8938, 0.2391], ["O", 0.1894, 0.8613, 0.6108], ["Hf", 0.3394, 0.8622, 0.7277], ["B", 0.2647, 0.4589, 0.947], ["N", 0.1999, 0.1327, 0.9435], ["Hf", 0.1245, 0.5626, 0.7519], ["Hf", 0.0996, 0.965, 0.2561], ["Hf", 0.7312, 0.4787, 0.131], ["O", 0.0202, 0.6863, 0.8446], ["O", 0.5284, 0.4249, 0.3362], ["Hf", 0.7229, 0.1851, 0.1288], ["Hf", 0.2177, 0.335, 0.1931], ["O", 0.8369, 0.8469, 0.0795], ["O", 0.4909, 0.1306, 0.1873], ["O", 0.3138, 0.1955, 0.1026], ["O", 0.8717, 0.4451, 0.5404], ["O", 0.699, 0.8701, 0.4341], ["O", 0.4137, 0.7638, 0.081], ["O", 0.4418, 0.6373, 0.2605], ["O", 0.6061, 0.2435, 0.3827], ["O", 0.1869, 0.0353, 0.1365], ["B", 0.6467, 0.8518, 0.54], ["B", 0.0445, 0.6856, 0.4706], ["O", 0.6859, 0.9124, 0.6286], ["N", 0.6666, 0.7023, 0.8516], ["Hf", 0.231, 0.3168, 0.5918], ["N", 0.8525, 0.8056, 0.8879], ["B", 0.4785, 0.3145, 0.7309], ["O", 0.3873, 0.3109, 0.677], ["B", 0.9503, 0.998, 0.6442], ["B", 0.8882, 0.0551, 0.2595], ["B", 0.9914, 0.2399, 0.3206], ["B", 0.5927, 0.9611, 0.9916], ["N", 0.2501, 0.9286, 0.8616], ["N", 0.2168, 0.7196, 0.7545], ["O", 0.194, 0.6903, 0.0418], ["O", 0.7459, 0.5663, 0.9882], ["O", 0.9741, 0.4814, 0.7012], ["B", 0.0204, 0.8954, 0.4773], ["Hf", 0.1052, 0.2959, 0.9242], ["O", 0.4704, 0.7898, 0.8053], ["B", 0.6439, 0.4052, 0.7967], ["B", 0.593, 0.3341, 0.3122], ["Hf", 0.3316, 0.6204, 0.1098]]}, "run_times": ["r²SCAN and HSE06 on the channel's crystal in our DFT code (4 atoms): 11 s on 16 vCPUs (Intel Xeon).", "melt, quench and vibrations of the glass with PET-MAD, 6 runs (122 atoms): 2,668 to 2,915 s each on 4 vCPUs (AMD EPYC).", "r²SCAN relaxation of the glass in our DFT code, 6 runs (122 atoms): 206 to 900 s each on 16 vCPUs (AMD EPYC).", "levels of the glass in our DFT code, once with HSE06 and twice with dielectric-dependent PBE0, 6 runs (122 atoms): 377 to 585 s each on 16 vCPUs (AMD EPYC, Intel Xeon).", "melt and quench of the insulator on the channel with PET-MAD, 10 runs (305 atoms): 1,310 to 2,922 s each on 16 vCPUs (AMD EPYC).", "r²SCAN relaxation of the stack in our DFT code, 10 runs (395 atoms): 509 to 1,805 s each on 16 vCPUs (Intel Xeon)."]}